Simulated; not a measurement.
{"formula": "NaGdTi2O6", "space_group": "Pmn2_1", "property": "magnetic ground state among collinear orders", "method": {"name": "r²SCAN", "program": "dft", "known_error": "On compounds whose moments are Gd's in our tests, it told rightly whether a magnet has a net moment or is an antiferromagnet in 74 of 88, and gave a net moment to 14 of the 68 antiferromagnets. Its competing phases and elements may have used any of our builds. Put on one zero, their energies agreed within 0.13 meV per atom in nine of ten, but about one magnetic run in fifty ended in another state."}, "notes": ["The moments are spins alone, and a site's is that within a sphere whose radius is about 0.4 of its atom's shortest bond.", "This is the lowest state found from eight collinear starts.", "The gap in r²SCAN is typically 20 to 30% too narrow, by our tests."], "caution": "Some of these results are doubtful; see the notes after them.", "values": {"magnetic_order": "ferromagnetic", "kind_of_order_is_decided_in_this_method": false, "net_moment_μB_per_formula_unit": 7.0, "magnetisation_T": 0.73, "site_moments_μB": {"Gd": 6.87}}, "structure": {"cell": {"a": 7.603, "b": 5.49, "c": 5.33}, "sites": [["Na", "2a", 0, 0.2197, 0], ["Gd", "2a", 0, 0.6868, 0.4839], ["Ti", "4b", 0.2474, 0.2361, 0.4848], ["O", "2a", 0, 0.2696, 0.5727], ["O", "2a", 0, 0.7718, 0.9108], ["O", "4b", 0.2035, 0.9493, 0.3027], ["O", "4b", 0.2126, 0.4613, 0.2186]], "relaxed_in": "r²SCAN", "starting_structure": "a calculated one from the Materials Project"}, "ground_state": {"method": "r²SCAN", "program": "dft", "energy_above_hull_meV_per_atom": 26}, "notes_on_the_results": {"notes": ["The lowest orders that were compared lie within 1 meV per magnetic atom of each other, so in this method the crystal would order only below about 10 K, if at all, unless other pairs of spins couple more strongly.", "The crystal lies 26 meV per atom above another structure of this formula, one from our own calculations in space group Pmc2_1.", "The magnetic order is undecided, since the lowest states are too close to rank with confidence. One of them has opposed spins and no net moment, and the values are for another. The pairs that O bridges at over 140° are Gd–O–Gd at 5.08 Å (164°)."]}}